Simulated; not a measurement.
{"formula": "Sr2CeO4", "space_group": "Pbam", "property": "surface energy and band edges", "of": {"face": "(0 1 0)", "termination": "O, with Sr at 0.15 Å beneath it as cut"}, "method": {"name": "r²SCAN on a slab, with HSE06 for the band edges that are marked so", "program": "dft", "known_error": "In our tests on ten faces, ionisation energies were on average 0.4 eV off in HSE06 and 0.8 in r²SCAN, and up to 1.1 and 1.7 too low (MgO), and seven faces' affinities 0.3 and 0.4 eV off on average, and up to 0.9 and 1.2; the surface energy is untested."}, "notes": ["The cut breaks 27.1 Sr–O (2.57 to 3.04 Å) bonds per nm², for the two new faces together.", "The slab is bare and stoichiometric. A learned potential (PET-OMat) chose its cut and starting positions, from which r²SCAN relaxed it, with its middle held. A reconstruction may have been missed.", "The remaining notes are on the crystal's structure and ground state.", "The gap in r²SCAN is typically 20 to 30% too narrow, by our tests."], "structure": {"cell": {"a": 6.118, "b": 10.336, "c": 3.617}, "sites": [["Sr", "4g", 0.0637, 0.3207, 0], ["Ce", "2b", 0, 0, 0.5], ["O", "4g", 0.2267, 0.0431, 0], ["O", "4h", 0.1434, 0.8058, 0.5]], "relaxed_in": "r²SCAN", "starting_structure": "a calculated one from the Materials Project", "slab": {"atoms": 42, "thickness_A": 31.0, "surface_cell": {"a": 3.62, "b": 6.12, "gamma": 90.0}}}, "values": {"surface_energy_J_per_m2": 0.97, "ionisation_energy_eV": 4.25, "electron_affinity_eV": 1.71, "ionisation_energy_hse06_eV": 4.99, "electron_affinity_hse06_eV": 0.81, "gap_at_face_eV": 2.54, "tensile_surface_stress_averaged_over_directions_N_per_m": -0.8, "outer_atoms_move_out_from_slab_middle_A": {"O": -0.16}}, "ground_state": {"method": "r²SCAN", "program": "dft", "energy_above_hull_meV_per_atom": 0, "magnetic_order": "none"}, "run_times": {"this_property": ["The learned potential PET-OMat, first guess at the structure, which DFT may not use (14 atoms): 7 s on 4 vCPUs (Intel Xeon).", "The learned potential PET-OMat, screening and relaxations of candidate slabs, 4 runs (at most 128 atoms): from 45 s (1 face) to 5.8 min (13 faces) on 16 vCPUs, summing to 8.5 min.", "r²SCAN relaxation in a fixed cell (28 atoms, 15 k-points, cell with vacuum, 5 steps): 67 s on 4 vCPUs (Intel Xeon Platinum 8488C).", "r²SCAN relaxation in a fixed cell, 5 runs (cell with vacuum): from 18 s (28 atoms, 10 k-points, 5 steps) to 41 s (42 atoms, 15 k-points, 4 steps) on 16 vCPUs (AMD EPYC), summing to 2.5 min.", "r²SCAN single point, 10 runs: from 13 s (14 atoms, 72 k-points) to 1.7 min (28 atoms, 24 k-points, cell with vacuum) on 4 vCPUs, summing to 6.7 min.", "r²SCAN single point, 2 runs (42 atoms, cell with vacuum): 25 s (12 k-points) and 29 s (24 k-points) on 16 vCPUs (AMD EPYC).", "r²SCAN single point with band energies, 3 runs (42 atoms, cell with vacuum): from 40 s to 57 s (both of those: 12 k-points, bands at 21 k-points) on 16 vCPUs (AMD EPYC), summing to 2.5 min.", "r²SCAN single point with band energies, 2 runs (14 atoms, bands at 1 k-point): 8 s (30 k-points) and 11 s (48 k-points) on 4 vCPUs (AMD EPYC).", "HSE06 single point with band energies (14 atoms, 48 k-points, bands at 2 k-points): 46 s on 16 vCPUs (AMD EPYC).", "HSE06 single point, 3 runs (28 atoms, cell with vacuum): from 2.7 min (4 k-points) to 6.9 min (8 k-points) on 16 vCPUs (AMD EPYC), summing to 15 min.", "Together these used 8.5 vCPU-hours.", "These runs were for 3 cuts of its faces together."]}}